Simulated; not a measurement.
{"formula": "TiV2Ru", "space_group": "Immm", "property": "vacancy", "of": {"defect": "V vacancy", "charge": 0}, "method": {"name": "r²SCAN supercell, relaxed in a fixed cell", "program": "dft", "known_error": "In 25 pure metals the vacancy's energy was 0.3 eV from the measured one on average and up to 1.1 eV off; no alloy or metallic compound was checked, and of magnetic compounds only two oxides, whose O vacancies were 0.3 and 0.9 eV too high."}, "notes": ["It is in a supercell of 64 atoms that repeats every 10.2 Å.", "In the compound the chemical potential of V is at most its element's, and wherever it is lower, the vacancy costs less by as much."], "values": {"formation_energy_with_its_atom_put_in_its_element_eV": 3.29, "the_same_with_no_atom_moved_eV": 3.43, "element_as": "bcc V (space group Im-3m)", "change_of_net_moment_muB": 0.0}, "structure": {"cell": {"a": 3.01, "b": 4.148, "c": 8.911}, "sites": [["Ti", "2a", 0, 0, 0], ["V", "4j", 0.5, 0, 0.2582], ["Ru", "2c", 0.5, 0.5, 0]], "relaxed_in": "r²SCAN", "starting_structure": "a calculated one from the Alexandria database"}, "ground_state": {"method": "r²SCAN", "program": "dft", "energy_above_hull_meV_per_atom": 17, "magnetic_order": "none"}, "notes_on_the_results": {"notes": ["Relaxing moves the nearest atoms: 6 V by 0.02 Å inwards on average; 2 Ru by 0.03 Å outwards; 4 Ti by 0.04 Å inwards on average.", "A learned potential (PET-OMat) gave DFT its first guess, and found no other low minimum by pushing the atoms around this vacancy."]}, "run_times": {"this_property": ["The learned potential PET-OMat, relaxations of a supercell with a vacancy (63 atoms, 1 defect position): 21 s on 16 vCPUs (Intel Xeon).", "r²SCAN relaxation in a fixed cell, 2 runs (3×3×3 k-mesh): 64 s (64 atoms, 4 steps) and 1.7 min (63 atoms, 5 steps) on 16 vCPUs (Intel Xeon).", "r²SCAN single point, 5 runs: from 35 s (4 atoms, 3,072 k-points) to 3.9 min (63 atoms, 192 k-points) on 16 vCPUs, summing to 9.3 min.", "r²SCAN single point (4 atoms, 432 k-points): 9 s on 4 vCPUs (Intel Xeon).", "Together these used 3.3 vCPU-hours.", "Its runs, timed or not, include those on the perfect crystal, but not any shared ones behind its element's energy."]}}